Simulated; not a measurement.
{"material": "amorphous Sb₁₆Ge₁₅Sn₇Se₆₂", "family": "infrared chalcogenide glasses", "design": {"base": "Se", "second": "Sn", "second_percent": 7, "third": "Sb", "third_percent": 16, "fourth": "Ge", "fourth_percent": 15}, "nominal_atomic_percent": {"Ge": 15.0, "Sb": 16.0, "Se": 62.0, "Sn": 7.0}, "method": "One cell of this glass, which learned potentials quenched from the melt and DFT then relaxed. One cell's values scatter about the glass's. The melts were cooled under a load, which was chosen to bring six trial glasses near their measured densities. So fast a quench leaves more disorder than a real glass has, and the composition may really crystallise or unmix. VASP then calculated the cells in r²SCAN+rVV10 at one k-point, without spin. A cell counts as relaxed if no force is over 0.15 eV/Å. A learned potential proposes how the ions follow a strain or a field, and directions in which it slides are pinned. That can leave one cell's modulus a fifth too high. The moduli are Voigt's averages, an upper bound. Neighbours are counted within 0.4 Å of the sum of their covalent radii but not across four-membered rings, and their means are over the atoms. The mean bond length averages each kind of bond's median. The formation energy is from the elements' crystals and molecules, whose runs had their own cutoff and k-meshes, with no correction. The electrons' responses are plain r²SCAN's. The spectrum is of independent electrons on a finer mesh, with the empty bands raised by HSE06's shift. Tauc's line is fitted where α is 100,000 to 400,000 per cm. The index is at 1550 nm, from that spectrum alone. The index leaves out the defects' absorption, below the Tauc gap or under 0.25 eV in r²SCAN. A nearly gapless cell's index can be a fifth from the others'.", "check_against_measurements": {"summary": "Against measurements on chalcogenide films and glasses, this method's mean error, and its root-mean-square error in a change, were: density 3% low and 4% (32 cases, and 1 with no value); Young's modulus 14% low and 20% (32 cases); index 7% high and 11% (18 cases); dielectric constant κ 4% high and 24% (8 cases, and 2 with no value); Tauc gap 22% low and 29% (27 cases). Over amorphous materials of all sorts, they were 1% high and 2% for 50 bond lengths, and 1% high and 13% for 53 coordination numbers. Between like materials the Tauc gap did no better than predicting no change. There were too few cases to judge dielectric constant κ. No formation energy or thermal conductivity was compared.", "properties": {"density": {"bar": "met", "least_change_taken_as_resolved": "10%"}, "Young's modulus": {"bar": "missed, with an error in a change of 20%, against a bar of 13% and 44% for predicting no change", "least_change_taken_as_resolved": "22%"}, "refractive index": {"bar": "missed, with an error in a change of 11%, against a bar of 3.5% and 22% for predicting no change", "least_change_taken_as_resolved": "13%"}, "mean bond length": {"bar": "missed, with an error in a change of 2.7% among films, against a bar of 2% and 22% for predicting no change", "least_change_taken_as_resolved": "4%"}, "mean coordination number": {"bar": "missed, with an error in a change of 13% (15% among films), against a bar of 10% and 69% for predicting no change", "least_change_taken_as_resolved": "17%"}}, "failed": {"Tauc gap, between like materials": "an error in a change of 29%, against a bar of 9% and 24% for predicting no change"}}, "atoms_in_the_cell": {"Ge": 15, "Sb": 16, "Se": 62, "Sn": 7}, "density_g_per_cm3": 4.797, "youngs_modulus_gpa": 20.578, "mean_coordination": 2.66, "mean_bond_length_angstrom": 2.556, "formation_energy_ev_per_atom": -0.226, "static_dielectric_constant": 17.597, "refractive_index": 2.934, "tauc_gap_ev": 1.434, "bulk_modulus_gpa": 17.143, "shear_modulus_gpa": 7.915, "electronic_dielectric_constant": 8.28, "hse06_gap_between_levels_at_gamma_ev": 1.182, "failures": [], "structure_from_the_learned_potential": {"cubic_cell_side_angstrom": 14.371, "positions_angstrom": {"Ge": [[11.588, 2.475, 9.018], [1.746, 10.733, 6.484], [11.432, 3.6, 13.935], [0.652, 9.731, 14.253], [2.158, 3.585, 3.948], [8.342, 5.536, 12.746], [5.907, 2.068, 7.385], [4.52, 9.123, 8.42], [14.263, 3.264, 11.297], [1.616, 6.056, 6.537], [3.599, 10.092, 0.767], [13.303, 4.746, 2.701], [2.898, 3.106, 13.153], [7.398, 6.341, 2.105], [6.303, 6.967, 10.846]], "Sb": [[8.634, 11.513, 4.844], [13.613, 12.879, 9.078], [5.586, 13.379, 2.712], [9.483, 2.27, 2.988], [8.253, 13.545, 13.466], [14.348, 1.212, 2.063], [10.588, 0.001, 6.627], [8.1, 9.918, 9.498], [2.569, 7.823, 9.744], [12.382, 5.763, 6.425], [6.199, 2.226, 14.17], [4.862, 6.333, 4.826], [4.153, 13.361, 7.053], [8.709, 3.88, 6.863], [8.626, 0.301, 9.705], [0.812, 11.562, 2.976]], "Se": [[5.758, 11.071, 9.146], [12.815, 12.916, 6.587], [13.03, 2.135, 13.008], [10.512, 4.874, 12.129], [3.977, 9.776, 6.21], [0.854, 10.506, 8.599], [9.261, 11.146, 7.56], [5.617, 13.91, 13.827], [4.422, 2.511, 11.407], [14.19, 7.276, 7.516], [7.943, 4.624, 0.562], [6.256, 4.39, 7.663], [1.95, 12.972, 5.698], [12.85, 4.391, 9.741], [0.869, 1.823, 9.699], [2.078, 1.23, 3.589], [2.335, 7.024, 4.521], [4.195, 7.535, 11.746], [2.14, 11.62, 14.033], [6.117, 13.183, 5.271], [11.708, 0.385, 10.036], [0.899, 3.857, 5.979], [7.794, 12.376, 11.183], [1.929, 0.961, 13.589], [11.833, 2.302, 6.664], [3.718, 1.542, 6.712], [4.18, 10.762, 2.989], [8.038, 7.856, 12.227], [4.501, 3.857, 4.173], [7.895, 5.444, 4.18], [5.68, 9.697, 14.154], [14.095, 8.962, 12.265], [8.683, 8.184, 1.398], [10.328, 10.345, 13.591], [2.187, 8.172, 0.784], [13.369, 13.438, 3.236], [5.131, 7.115, 2.278], [2.938, 12.792, 10.246], [6.901, 1.571, 2.35], [1.18, 4.525, 1.953], [7.779, 1.616, 5.944], [12.673, 2.65, 3.584], [0.209, 9.881, 4.882], [10.359, 1.676, 0.592], [10.262, 14.309, 3.944], [10.971, 10.466, 4.152], [11.715, 11.228, 9.824], [4.147, 3.663, 0.67], [6.559, 7.647, 8.493], [7.786, 12.027, 2.129], [12.005, 5.481, 0.869], [9.279, 3.108, 9.336], [6.043, 0.659, 9.263], [12.983, 6.684, 4.028], [8.698, 1.349, 12.093], [3.227, 5.763, 8.269], [1.366, 4.788, 12.382], [13.295, 12.972, 13.29], [7.354, 9.197, 4.871], [6.789, 4.674, 11.166], [13.376, 10.117, 1.58], [10.434, 7.366, 7.016]], "Sn": [[9.821, 7.763, 4.211], [11.542, 12.256, 0.895], [6.585, 9.624, 2.298], [4.983, 11.812, 11.856], [2.632, 0.693, 11.147], [11.869, 10.017, 6.752], [12.358, 10.882, 12.251]]}}, "structure_relaxed_by_dft": {"cubic_cell_side_angstrom": 14.477, "positions_angstrom": {"Ge": [[11.636, 2.518, 9.134], [1.685, 10.771, 6.573], [11.529, 3.58, 14.057], [0.652, 9.945, 14.332], [2.204, 3.624, 3.931], [8.376, 5.523, 13.004], [5.982, 1.96, 7.48], [4.527, 9.214, 8.664], [14.342, 3.209, 11.423], [1.687, 6.201, 6.394], [3.662, 10.675, 0.334], [13.389, 4.756, 2.741], [2.98, 3.003, 13.235], [7.549, 6.381, 2.155], [6.187, 6.865, 11.149]], "Sb": [[8.676, 11.635, 4.791], [13.704, 12.979, 9.086], [5.682, 13.496, 2.752], [9.604, 2.332, 3.075], [8.532, 13.763, 13.565], [14.469, 1.235, 2.095], [10.724, 0.023, 6.683], [8.127, 9.875, 9.72], [2.518, 7.794, 9.786], [12.537, 5.794, 6.509], [6.372, 2.266, 0.007], [4.897, 6.532, 4.61], [4.198, 13.373, 7.085], [8.748, 3.897, 6.964], [8.695, 0.194, 9.784], [0.841, 11.579, 3.014]], "Se": [[5.86, 11.132, 9.294], [12.894, 12.983, 6.61], [13.051, 2.058, 13.08], [10.544, 4.901, 12.301], [3.94, 9.831, 6.425], [0.743, 10.553, 8.675], [9.15, 10.87, 7.63], [5.926, 14.016, 14.24], [4.426, 2.293, 11.472], [14.395, 7.383, 7.441], [8.055, 4.553, 0.681], [6.286, 4.279, 7.821], [1.972, 12.987, 5.752], [12.965, 4.399, 9.88], [0.823, 1.762, 9.815], [2.062, 1.258, 3.679], [2.328, 7.18, 4.354], [3.961, 7.142, 11.824], [1.787, 12.051, 14.217], [6.172, 13.175, 5.366], [11.755, 0.385, 10.092], [0.957, 3.976, 5.942], [8.542, 12.445, 11.31], [1.925, 0.922, 13.745], [11.951, 2.342, 6.781], [3.808, 1.465, 6.718], [4.382, 11.036, 2.605], [7.677, 7.804, 12.8], [4.527, 3.991, 4.178], [7.795, 5.483, 4.279], [5.376, 10.493, 13.223], [14.204, 9.15, 12.345], [9.21, 7.885, 1.491], [10.413, 10.285, 13.713], [2.455, 8.596, 0.572], [13.527, 13.493, 3.203], [5.285, 7.179, 2.04], [2.691, 12.688, 10.478], [7.0, 1.789, 2.565], [1.166, 4.529, 1.961], [7.876, 1.608, 6.028], [12.76, 2.661, 3.616], [0.141, 9.957, 4.952], [10.46, 1.683, 0.662], [10.444, 14.463, 4.039], [10.996, 10.481, 4.216], [11.798, 11.351, 9.888], [4.196, 3.65, 0.664], [6.517, 7.655, 8.814], [8.048, 12.443, 2.257], [12.189, 5.459, 0.819], [9.369, 3.238, 9.431], [6.059, 0.456, 9.328], [12.796, 6.664, 4.034], [8.66, 1.435, 12.086], [3.361, 5.976, 8.097], [1.39, 4.682, 12.507], [13.179, 13.068, 13.509], [7.246, 9.44, 4.577], [6.864, 4.608, 11.401], [13.539, 10.042, 1.648], [10.639, 7.342, 7.261]], "Sn": [[9.657, 7.895, 4.328], [11.591, 12.085, 1.042], [6.892, 9.782, 1.812], [5.262, 12.702, 11.608], [2.527, 0.551, 11.271], [11.809, 9.977, 6.909], [12.375, 10.991, 12.337]]}}, "run_times": ["melt and quench on a learned NEP in LAMMPS, and an anneal on PET-MAD-S 1.6, 6 runs (100 atoms): 708 to 761 s each on 4 vCPUs (Intel Xeon).", "r²SCAN+rVV10 relaxation in VASP, 6 runs (100 atoms): 582 to 1,199 s each on 16 vCPUs (AMD EPYC, Intel Xeon).", "r²SCAN response to a field in VASP, 4 runs (100 atoms): 1,131 to 2,944 s each on 16 vCPUs (AMD EPYC, Intel Xeon).", "r²SCAN+rVV10 force constants in VASP, 4 runs (100 atoms): 700 to 775 s each on 16 vCPUs (AMD EPYC, Intel Xeon).", "r²SCAN+rVV10 elastic constants in VASP, 6 runs (100 atoms): 815 to 1,052 s each on 16 vCPUs (AMD EPYC, Intel Xeon).", "HSE06 levels in VASP, 4 runs (100 atoms): 165 to 309 s each on 16 vCPUs (AMD EPYC, Intel Xeon).", "r²SCAN optical spectrum in VASP, 4 runs (100 atoms): 495 to 750 s each on 16 vCPUs (AMD EPYC, Intel Xeon)."]}